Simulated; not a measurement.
{"formula": "MgHgTe2", "space_group": "R3m", "property": "Pockels effect", "method": {"name": "r²SCAN perturbation theory for χ⁽²⁾, the Raman tensors and the Born charges, and r²SCAN+rVV10 finite displacements for the vibrations at Γ, in a clamped cell at 0 K and at low optical frequency", "program": "The DFT code, with our own scripts for combining those by Veithen, Gonze and Ghosez's formula", "known_error": "The error of these figures isn't known, since our tests against measurement counted no such run."}, "notes": ["If spin–orbit coupling, which this response leaves out, makes the real gap narrower than r²SCAN's is without it, the electrons' response is probably larger, and if it closes or inverts the gap these values don't hold.", "The remaining notes are on the crystal's structure and ground state.", "The ground state's two gaps alone don't show whether spin–orbit coupling has inverted the bands.", "Without spin–orbit coupling, a narrow gap in r²SCAN+rVV10 of a compound of Sb, Te, Hg or Tl can be too wide as well as too narrow.", "With spin–orbit coupling a gap in r²SCAN+rVV10 is usually too narrow, unless the bands are inverted, so it needn't be nearer the real one than the gap without."], "caution": "Some of these results are doubtful; see the notes after them.", "values": {"largest_r_pm_per_V": null, "largest_n3r_pm_per_V": null, "largest_n3r_over_the_permittivity_along_the_field_pm_per_V": null}, "structure": {"cell": {"a": 4.598, "c": 22.305}, "sites": [["Mg", "3a", 0, 0, 0], ["Hg", "3a", 0, 0, 0.4982], ["Te", "3a", 0, 0, 0.371], ["Te", "3a", 0, 0, 0.8747]], "relaxed_in": "r²SCAN+rVV10", "starting_structure": "a calculated one from the Alexandria database"}, "ground_state": {"method": "r²SCAN+rVV10", "program": "dft", "energy_above_hull_meV_per_atom": 11, "magnetic_order": "none"}, "notes_on_the_results": {"notes": ["This run failed a check, so its figures are only in these notes, as calculated, and aren't given as values. In r²SCAN+rVV10 the least direct gap is only 0.63 eV, under our limit of 0.7 eV, below which a response of third order depends strongly on the gap, and may not be converged.", "The electrons' response keeps r²SCAN's own gap, which is about 0.6 eV on its k-mesh, though a mesh can miss the band edges. The cell is clamped, as above its acoustic resonances, so the part that a piezoelectric strain adds is left out.", "r in pm/V, with its electrons' and its ions' parts in brackets, and x along a and z along c: r₂₂ = −10.3 (−8.45, −1.86), r₃₃ = +5.82 (+5.39, +0.43), r₁₃ = −4.92 (−2.06, −2.86), r₅₁ = −4.26 (−2.40, −1.87), and symmetry gives the rest.", "The largest coefficient for any polarisation of the light and direction of the field is 12.5 pm/V, for light polarised at θ = 74° from z and φ = −30° from x, and a field at θ = 71° from z and φ = −30° from x. The clamped permittivity along that field is 13.9.", "Of that coefficient, taken as positive, the electrons give +9.07 pm/V and the ions +3.41. The ions' largest parts come from the vibrations at 26 cm⁻¹ (+3.00 pm/V, with its kinetic energy 62% on Te, 27% on Hg and 11% on Mg) and 96 cm⁻¹ (+0.64 pm/V, with 50% on Hg and 47% on Te).", "The electrons' refractive index n at low frequency is 2.974 for light polarised across c and 2.759 along it. A field E changes the refractive index n by −n³rE/2.", "The product n³r reaches 324 pm/V, for about the same light and field as r.", "The ratio of n³r to the clamped permittivity along the field reaches 23.7 pm/V, for light polarised at θ = 79° from z and φ = −30° from x, and a field at θ = 58° from z and φ = −30° from x. There n is 2.965, the clamped permittivity is 13.4, and r is 12.2 pm/V, of which the electrons give +8.61 pm/V and the ions +3.57. The ions' largest parts come from the vibrations at 26 cm⁻¹ (+2.47 pm/V, with its kinetic energy 62% on Te, 27% on Hg and 11% on Mg) and 96 cm⁻¹ (+1.08 pm/V, with 50% on Hg and 47% on Te)."]}, "run_times": {"this_property": ["r²SCAN DFPT Raman tensors and χ⁽²⁾ with their ground state (4 atoms, 5×5×5 k-mesh, 12×12×12 k-mesh for the density and further k-points of its own for the field's response): 3.9 min on 16 vCPUs (AMD EPYC).", "r²SCAN+rVV10 finite-difference Γ-point phonons with their ground state (4 atoms, 256 k-points): 15 s on 16 vCPUs (AMD EPYC).", "r²SCAN DFPT permittivity and Born charges with their ground state (4 atoms, 256 k-points, further k-points of its own for the field's response): 35 s on 16 vCPUs (AMD EPYC).", "Together these used 75 vCPU-minutes."]}}